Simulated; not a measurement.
{"formula": "Sr2B2O5", "space_group": "P-1", "property": "band gap under pressure", "method": {"name": "r²SCAN, from cells of slightly less and more volume with the shape and atoms relaxed, at 0 K", "program": "dft", "known_error": "In our tests of r²SCAN on nine mostly stiff crystals without moments, the gap's dE/d ln V was on average 1.0 eV from the measured one and its dE/dP 7 meV per GPa, though a soft crystal's error per GPa can be many times that."}, "notes": ["The remaining notes are on the crystal's structure and ground state.", "The gap in r²SCAN is typically 20 to 30% too narrow, by our tests."], "caution": "The crystal's structure or ground state is in some doubt; see the notes after the results.", "values": {"gap_slope_with_pressure_meV_per_GPa": 58.4, "gap_slope_with_log_volume_eV": -3.76, "least_direct_gap_slope_with_log_volume_eV": -4.48, "hydrostatic_bulk_modulus_GPa": 64.4}, "structure": {"cell": {"a": 3.87, "b": 6.471, "c": 10.507, "alpha": 106.22, "beta": 90.53, "gamma": 91.65}, "sites": [["Sr", "2i", 0.2194, 0.3324, 0.0831], ["Sr", "2i", 0.2524, 0.7647, 0.6111], ["B", "2i", 0.3284, 0.3449, 0.6708], ["B", "2i", 0.3288, 0.8753, 0.1959], ["O", "2i", 0.2185, 0.0802, 0.2209], ["O", "2i", 0.2487, 0.3305, 0.5423], ["O", "2i", 0.2721, 0.5257, 0.7701], ["O", "2i", 0.2893, 0.7223, 0.078], ["O", "2i", 0.4919, 0.1642, 0.6939]], "relaxed_in": "r²SCAN", "starting_structure": "a guess, made by putting other elements into another crystal's structure, and relaxing or resizing it with learned potentials"}, "ground_state": {"method": "r²SCAN", "program": "dft", "energy_above_hull_meV_per_atom": 12, "band_gap_eV": 4.61, "magnetic_order": "none"}, "notes_on_the_results": {"notes": ["With 2% less and more volume (steps of 0.02 in ln V), and the shape and atoms relaxed, the pressure changes by +1.29 and −1.29 GPa, which is a bulk modulus of 64.4 GPa. Each 1% of volume changes a by 0.20%, b by 0.52% and c by 0.38%, and the angles too.", "The r²SCAN gap changes by +76 meV when squeezed and by −74 meV when stretched, so dE/d ln V is −3.76 eV and dE/dP is 58.4 meV per GPa.", "The least direct gap changes by +91 meV when squeezed and by −88 meV when stretched, so its dE/d ln V is −4.48 eV and its dE/dP is 69.5 meV per GPa.", "The remaining notes are on the crystal's structure and ground state.", "Another structure of this formula, a measured one (COD 1510800) in space group P2_1/c, lies 8 meV per atom below the crystal."]}, "run_times": {"this_property": ["r²SCAN relaxation in a fixed cell, 11 runs (18 atoms, 150 k-points): from 22 s (4 steps) to 38 s (6 steps) on 16 vCPUs (AMD EPYC), summing to 5.1 min.", "r²SCAN single point with band energies, 3 runs (18 atoms, bands at 61 k-points): from 7 s (40 k-points) to 10 s (36 k-points) on 16 vCPUs (AMD EPYC), summing to 25 s.", "Together these used 89 vCPU-minutes."]}}